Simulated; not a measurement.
{"formula": "Sc4Ni3Pt", "space_group": "R-3m", "property": "relaxed structure and formation energy", "method": {"name": "r²SCAN", "program": "dft", "known_error": "On alloys and other crystals with few anions or none in our tests, it missed measured formation enthalpies by 0.05 eV per atom and volumes by 1.5% on average. Its competing phases and elements may have used any of our builds. Put on one zero, their energies agreed within 0.13 meV per atom in nine of ten, but about one magnetic run in fifty ended in another state."}, "notes": ["A learned potential took the relaxation's first steps, and DFT finished it. No distortion of lower symmetry was looked for, except any that an order of spins or orbitals brings, so the crystal may be unstable against one.", "The values with spin–orbit coupling rest on a further run, with no atom moved. All the others leave it out.", "The hull is built from a list of measured and predicted phases of these elements, in the same method. Most of those were relaxed by a learned potential and then loosely by DFT, which in a few left the potential's cell as it was.", "In our tests the cohesive energies of 22 transition metals missed by 0.4 eV per atom on average, and a compound carries its elements' errors in proportion.", "The states at the Fermi level are averaged over about 0.1 eV.", "A label such as Sc1 counts that element's sites, in the structure's order.", "The formation energy is relative to hcp Sc (ferromagnetic in r²SCAN, unlike the real metal; the moments lower that metal by about 40 meV per Sc atom), ferromagnetic fcc Ni and fcc Pt.", "Our list of phases has no other structure of this formula, so none was compared."], "structure": {"cell": {"a": 4.503, "c": 22.066}, "sites": [["Sc", "6c", 0, 0, 0.1223], ["Sc", "6c", 0, 0, 0.3726], ["Ni", "3a", 0, 0, 0], ["Ni", "6c", 0, 0, 0.25], ["Pt", "3b", 0, 0, 0.5]], "relaxed_in": "r²SCAN", "before_relaxation": {"source": "a calculated one from the Alexandria database", "space_group": "R-3m", "cell": {"a": 4.536, "c": 22.2}, "sites": [["Sc", "6c", 0, 0, 0.1224], ["Sc", "6c", 0, 0, 0.3727], ["Ni", "3a", 0, 0, 0], ["Ni", "6c", 0, 0, 0.2498], ["Pt", "3b", 0, 0, 0.5]]}}, "values": {"formation_energy_eV_per_atom": -0.687, "energy_above_hull_meV_per_atom": 5, "cohesive_energy_eV_per_atom": 5.16, "band_gap_eV": 0.0, "states_at_fermi_level_per_eV_per_atom": 0.67, "unenhanced_sommerfeld_coefficient_mJ_per_K2_per_mol_of_atoms": 1.57, "density_g_per_cm3": 7.08, "volume_Å3_per_atom": 16.14, "magnetic_order": "none", "formation_energy_with_spin_orbit_eV_per_atom": -0.683, "band_gap_with_spin_orbit_eV": 0.0, "states_at_fermi_level_with_spin_orbit_per_eV_per_atom": 0.67, "dimensions_of_bonding": 3, "is_polar": false, "nearest_neighbours_Å": {"Sc–Ni": 2.7, "Sc–Pt": 2.78}, "neighbours": {"Sc1": "5 Ni (1 at 2.70, 3 at 2.74 and 1 at 2.82 Å), 3 Pt at 2.78 Å and 6 Sc (3 at 3.18 and 3 at 3.25 Å)", "Sc2": "7 Ni (1 at 2.70, 3 at 2.74 and 3 at 2.78 Å), 1 Pt at 2.81 Å and 6 Sc (3 at 3.12 and 3 at 3.18 Å)", "Ni1": "8 Sc (2 at 2.70 and 6 at 2.74 Å) and 6 Ni at 3.18 Å", "Ni2": "8 Sc at 2.70 to 2.82 Å, 3 Ni at 3.18 Å and 3 Pt at 3.18 Å", "Pt": "8 Sc (6 at 2.78 and 2 at 2.81 Å) and 6 Ni at 3.18 Å"}, "lowest_mixture_of_other_formulas": [{"formula": "ScNi2", "space_group": "Fd-3m", "share_of_atoms": 0.375, "formation_energy_eV_per_atom": -0.488, "structure_is_from": "the Materials Project"}, {"formula": "Sc2Pt", "space_group": "Pnma", "share_of_atoms": 0.375, "formation_energy_eV_per_atom": -1.047, "structure_is_from": "the Materials Project"}, {"formula": "ScNi", "space_group": "Pm-3m", "share_of_atoms": 0.25, "formation_energy_eV_per_atom": -0.466, "structure_is_from": "the Materials Project"}], "energy_above_that_mixture_meV_per_atom": 5}, "notes_on_the_results": {"notes": ["The relaxed crystal is itself among the listed phases, one from Alexandria.", "No lower state came from starting with parallel or opposed spins."]}, "run_times": {"relaxation_and_ground_state": ["The learned potential PET-OMat, first guess at the structure, which DFT may not use (8 atoms): 15 s on 4 vCPUs (AMD EPYC).", "r²SCAN single point, 10 runs: from 7 s (8 atoms, 256 k-points, light settings) to 34 s (16 atoms, 128 k-points, spin-polarised, light settings) on 4 vCPUs (AMD EPYC), summing to 3.0 min.", "r²SCAN single point, 2 runs (16 atoms, 128 k-points, spin-polarised, light settings): 17 to 22 s each on 16 vCPUs.", "r²SCAN relaxation (8 atoms, 256 k-points, 4 steps): 14 s on 4 vCPUs (AMD EPYC).", "r²SCAN single point with band energies (8 atoms, 392 k-points, bands at 180 k-points): 8 s on 16 vCPUs (AMD EPYC).", "r²SCAN single point with density of states (8 atoms, 196 k-points, 1,568-point k-mesh for the density of states): 16 s on 4 vCPUs (AMD EPYC).", "r²SCAN+SOC single point with density of states (8 atoms, 196 k-points, 1,568-point k-mesh for the density of states): 16 s on 16 vCPUs (AMD EPYC).", "Together these used 32 vCPU-minutes."]}}